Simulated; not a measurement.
{"formula": "Li3CeZr2S6", "space_group": "C2/m", "property": "relaxed structure and formation energy", "method": {"name": "r²SCAN", "program": "dft", "known_error": "On compounds other than oxides and halides in our tests, it missed measured formation enthalpies by 0.06 eV per atom and volumes by 1.6% on average. Its competing phases and elements may have used any of our builds. Put on one zero, their energies agreed within 0.13 meV per atom in nine of ten, but about one magnetic run in fifty ended in another state."}, "notes": ["A learned potential took the relaxation's first steps, and DFT finished it. No distortion of lower symmetry was looked for, except any that an order of spins or orbitals brings, so the crystal may be unstable against one.", "The hull is built from a list of measured and predicted phases of these elements, in the same method. Most of those were relaxed by a learned potential and then loosely by DFT, which in a few left the potential's cell as it was.", "In our tests the cohesive energies of 22 transition metals missed by 0.4 eV per atom on average, and a compound carries its elements' errors in proportion.", "The states at the Fermi level are averaged over about 0.1 eV.", "A label such as Li1 counts that element's sites, in the structure's order.", "The formation energy is relative to bcc Li, fcc Ce, ω-Zr (lower in r²SCAN than its usual form) and orthorhombic S₈.", "Our list of phases has no other structure of this formula, so none was compared.", "r²SCAN leaves the 4f electron of trivalent Ce at the Fermi level, which can make an insulator a metal. A partly filled 4f shell has several states in r²SCAN, and a calculation can end in one that is up to 0.1 eV per atom above the lowest.", "r²SCAN can give a metal moments that are too large, or that the real one lacks, and can choose the wrong order.", "The moment on Ce is the spin alone, without the orbital moment, which opposes the spin and is usually larger."], "caution": "Some of these results are doubtful; see the notes after them.", "values": {"formation_energy_eV_per_atom": -1.812, "energy_above_hull_meV_per_atom": 66, "cohesive_energy_eV_per_atom": 4.96, "band_gap_eV": 0.0, "states_at_fermi_level_per_eV_per_atom": 0.53, "unenhanced_sommerfeld_coefficient_mJ_per_K2_per_mol_of_atoms": 1.25, "density_g_per_cm3": 3.87, "volume_Å3_per_atom": 19.14, "magnetic_order": "antiferromagnetic", "kind_of_order_is_decided_in_this_method": false, "net_moment_μB_per_formula_unit": 0.0, "dimensions_of_bonding": 3, "is_polar": false, "nearest_neighbours_Å": {"Li–S": 2.55, "Zr–S": 2.62, "Ce–S": 2.79}, "neighbours": {"Li1": "6 S (2 at 2.55 and 4 at 2.74 Å) [LiS₆ octahedron, angles 85 to 95°]", "Li2": "6 S (2 at 2.55, 2 at 2.72 and 2 at 2.73 Å) [LiS₆ octahedron, angles 87 to 95°]", "Ce": "6 S (4 at 2.79 and 2 at 2.81 Å) [CeS₆ octahedron]", "Zr": "6 S (2 at 2.62 and 4 at 2.63 Å) [ZrS₆ octahedron, angles 88 to 96°]", "S1": "3 Li (1 at 2.55 and 2 at 2.72 Å), 2 Zr at 2.63 Å and 1 Ce at 2.81 Å", "S2": "3 Li (1 at 2.55, 1 at 2.73 and 1 at 2.74 Å), 2 Zr at 2.62 and 2.63 Å and 1 Ce at 2.79 Å"}, "shortest_distances_of_other_pairs_Å": {"Zr–Zr": 3.74, "Li–Li": 3.75, "Ce–Zr": 3.76, "Li–Zr": 3.79, "Li–Ce": 3.8}, "lowest_mixture_of_other_formulas": [{"formula": "LiZrS2", "space_group": "P6_3/mmc", "share_of_atoms": 0.667, "formation_energy_eV_per_atom": -1.772, "structure_is_from": "Alexandria"}, {"formula": "LiCeS2", "space_group": "Pnma", "share_of_atoms": 0.333, "formation_energy_eV_per_atom": -2.09, "structure_is_by_analogy": true}], "energy_above_that_mixture_meV_per_atom": 66}, "structure": {"cell": {"a": 6.52, "b": 11.311, "c": 6.601, "beta": 109.31}, "sites": [["Li", "2a", 0, 0, 0], ["Li", "4g", 0, 0.3323, 0], ["Ce", "2d", 0, 0.5, 0.5], ["Zr", "4h", 0, 0.1655, 0.5], ["S", "4i", 0.2307, 0, 0.7551], ["S", "8j", 0.2391, 0.1778, 0.2498]], "relaxed_in": "r²SCAN", "before_relaxation": {"source": "a calculated one from the Alexandria database", "space_group": "C2/m", "cell": {"a": 6.491, "b": 11.237, "c": 6.624, "beta": 109.12}, "sites": [["Li", "2a", 0, 0, 0], ["Li", "4g", 0, 0.3336, 0], ["Ce", "2d", 0, 0.5, 0.5], ["Zr", "4h", 0, 0.1662, 0.5], ["S", "4i", 0.2352, 0, 0.7549], ["S", "8j", 0.2405, 0.1752, 0.2476]]}}, "notes_on_the_results": {"notes": ["Through its 6 S, each Li shares edges with 6 Li, 2 Ce and 4 Zr, and corners with 2 Ce and 4 Zr. Through its 6 S, Ce shares edges with 6 Li and 6 Zr, and corners with 6 Li. Through its 6 S, Zr shares edges with 6 Li, 3 Ce and 3 Zr, and corners with 6 Li.", "The magnetic order is undecided, since the lowest states are too close to rank with confidence."]}, "run_times": {"relaxation_and_ground_state": ["The learned potential PET-MAD, first guess at the structure, which DFT may not use (12 atoms): 12 s on 4 vCPUs (Intel Xeon).", "r²SCAN single point (12 atoms, 36 k-points, spin-polarised): 43 s on 4 vCPUs (Intel Xeon).", "r²SCAN single point, 15 runs: from 6 s (12 atoms, 6×6×6 k-mesh, light settings) to 61 s (24 atoms, 240 k-points, spin-polarised) on 16 vCPUs, summing to 6.6 min.", "r²SCAN relaxation (12 atoms, 192 k-points, spin-polarised, 6 steps): 33 s on 16 vCPUs (Intel Xeon).", "r²SCAN single point, 7 runs (24 atoms, spin-polarised): from 80 s (108 k-points, light settings) to 6.8 min (224 k-points) on 16 vCPUs (Intel Xeon), summing to 25 min.", "r²SCAN relaxation (24 atoms, 240 k-points, spin-polarised, 7 steps): 16 min on 16 vCPUs (Intel Xeon).", "r²SCAN relaxation (24 atoms, 224 k-points, spin-polarised, 6 steps): 10 min on 32 vCPUs (AMD EPYC).", "r²SCAN single point with band energies (24 atoms, 240 k-points, bands at 162 k-points, spin-polarised): 98 s on 16 vCPUs (Intel Xeon).", "Together these used 19 vCPU-hours."]}}